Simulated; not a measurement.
{"formula": "BaTiGe3O9", "space_group": "P-6c2", "property": "band gap", "method": {"name": "HSE06, without phonons or spin–orbit coupling, but for the values that name the coupling", "program": "dft"}, "values": {"band_gap_eV": 5.02, "gap_type": "indirect", "valence_top_at": "M", "conduction_bottom_at": "Γ", "least_direct_gap_eV": 5.12, "least_direct_gap_at": "K", "band_gap_with_spin_orbit_eV": 5.01}, "structure": {"cell": {"a": 6.825, "c": 10.201}, "sites": [["Ba", "2a", 0, 0, 0], ["Ti", "2c", "1/3", "2/3", 0], ["Ge", "6k", 0.4448, 0.0329, 0.25], ["O", "6k", 0.3929, 0.2634, 0.25], ["O", "12l", 0.1088, 0.4199, 0.1078]], "relaxed_in": "r²SCAN", "starting_structure": "a calculated one from the Materials Project"}, "ground_state": {"method": "r²SCAN", "program": "dft", "energy_above_hull_meV_per_atom": 19, "band_gap_eV": 3.71, "magnetic_order": "none"}, "notes_on_the_results": {"notes": ["The gap with spin–orbit coupling is HSE06's, less the 0.01 eV that the coupling takes from the gap in r²SCAN on this structure."], "on_the_method": {"known_error": "In our tests on 35 oxides of early transition metals to which it gave over 4 eV, HSE06's gap was always wider than the measured one, mostly an edge of absorption, by 1.0 eV on average."}}, "run_times": {"this_property": ["HSE06 single point with band energies (28 atoms, 18 k-points, bands at 2 k-points): 42 s on 16 vCPUs (AMD EPYC).", "r²SCAN+SOC single point with band energies (28 atoms, 48 k-points, with a search for the band edges over many further k-points): 76 s on 16 vCPUs (AMD EPYC).", "Together these used 31 vCPU-minutes.", "Of these, the runs added for a study of the band edges with spin–orbit coupling (methods run: r²SCAN+SOC) used 20 vCPU-minutes.", "A calculation may also rest on runs that weren't added for it."]}}